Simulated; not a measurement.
{"fragment": "CH3", "formula": "CH3", "covered_by": "CH3*, 8 in the cell, or 7.2 a nm²", "face": "Mo(321)", "about": "Part of a network of reactions for the thermal atomic layer deposition of Mo on itself. The slab was cut from the crystal at rev-vdW-DF2's lattice (a = 3.149 Å), and is 8.2 Å thick, with its lowest 45% of atoms held. It has narrow (110) terraces, between close-packed steps. In rev-vdW-DF2's tests of this slab with Cl, CO and an adatom, a finer k-mesh than the energies' moved an energy of adsorption by up to 0.02 eV (0.9%), a wider cell (where the site was the same) by 0.010 eV (0.5%), and more held layers by 0.007 eV (0.4%), where the percentages are of those energies' mean size.", "method": "Plane-wave PAW DFT in our DFT code. rev-vdW-DF2 made the structures and vibrations, from starts that learned potentials proposed, and r²SCAN+rVV10, optB88-vdW and RPBE are single points on those structures. optB88-vdW is close kin to rev-vdW-DF2, so their agreement shows little. RPBE has no dispersion, so it binds large fragments too weakly, to the slab and to each other. A star marks what is adsorbed. Energies are electronic, with no zero-point energy unless they say so. PET-MAD ran with D3 dispersion. The slab is Mo66, with its lowest 30 atoms held, in a cell of 1.11 nm² by 25 Å, with a dipole correction. Its k-mesh is 2×2 shifted for structures and 3×3 for energies, which are extrapolated from a Gaussian smearing of 0.2 eV. Each energy had a search for lower electronic states. rev-vdW-DF2's also tested for a magnet, and the other methods have spin only where it found one. In a bond or a structure the slab's atoms are marked (s) and the layer's (l), and z is from the slab's highest atom under the layer alone. Atoms count as bonded within 1.22 times the sum of their covalent radii plus 0.1 Å, and hollows of different stacking aren't told apart. Wavenumbers are with the slab held still, so by the reduced mass the stretch of a bond to one of its atoms is too low, by up to about half where that atom is much the lighter. The layer is held still too, so the stretch of a heavy atom's bond to one of its light atoms can be several times too low. The layer's copies are spectators, and whatever the equation names is added to them. Every structure has that same count, which stay whole on the slab but are arranged anew, and its energy is taken against the layer alone, as its own search arranged it, which needn't be the lowest way. What is added can squeeze the spectators into the rest of a small cell, which can cost more than on a wide face at this coverage. Only a metal atom that is added, bare or in a complex, may bond to spectators, and not if one of its ligands is their like. Any other bond to one counts as another species, and so as another step. Whether such a layer would form, or last at a process's temperature, isn't tested here.", "the_layer_alone_in_rev-vdW-DF2": {"copies_by_their_bonds": {"C to 2 Mo": 6, "C to 3 Mo": 2}}, "known_errors": ["Against 9 binding energies of H, O and small molecules on Ru, Rh and Ir, derived from measurements, the mean absolute error was 0.33 eV (29% of the mean size) in rev-vdW-DF2, 0.49 (43%) in r²SCAN+rVV10, 0.33 (29%) in optB88-vdW and 0.29 (25%) in RPBE. In rev-vdW-DF2, all of them were too strong. RPBE's error is mostly that of NH₃ and two alkanes, which it binds too weakly or not at all. In rev-vdW-DF2, 7 differences between them of over 0.2 eV (0.61 on average) were 25% off, and 100% had the right sign. So rev-vdW-DF2 missed our pass mark (0.2 eV and 25%, with differences under 50% off and 85% right in sign). Trends between faces are barely tested. No measured case had a halogen, a precursor or a large ligand, or was on Mo or a compound.", "That check is of clean faces. Among spectators only two values were checked, water's binding among O on Ru and CO's barrier to burning among O on Rh (with 0.44 of a layer, against the measured 0.5), and the mean absolute error was 0.18 eV (20% of the mean size) in rev-vdW-DF2, 0.33 (37%) in r²SCAN+rVV10, 0.18 (21%) in optB88-vdW and 0.27 (30%) in RPBE. These are too few for a pass.", "A lower arrangement may exist. A fragment that is no step's reactant has seldom had such a start.", "Of 161 random states and tops on covered faces, a search twice as long from another seed found one lower by over 0.1 eV for 29 (18%), by 1.12 eV at most, and only a higher one for 25. It found one for 1 of the 2 that had none.", "In 14 random cases with no spin in the narrower cells, VASP's r²SCAN+rVV10 gave the saddles' heights over their two ends within 0.008 eV of this program's on average (1.0% of their mean size), and 0.04 eV at worst."], "search": "The learned potential PET-MAD relaxed 68 starts, and then 32 changes to the lowest. One more had DFT's state on the clean face, held while the spectators settled. Some were set aside, as a spectator broke up (11 starts); a spectator rose out of contact with the slab (4 starts). Another learned potential relaxed the lowest again. DFT relaxed 4 of the proposed structures.", "reaction": "CH3(g) → CH3*", "its_energy_eV": {"covered": {"rev-vdW-DF2": -2.34, "r²SCAN+rVV10": -2.29, "optB88-vdW": -2.24, "RPBE": -1.48, "range": "0.86 eV, 41% of their mean size (0.10 eV without RPBE)", "signs": "agree"}, "clean": {"rev-vdW-DF2": -2.82, "r²SCAN+rVV10": -2.82, "optB88-vdW": -2.76, "RPBE": -2.34}}, "rise_from_the_clean_face_eV": {"rev-vdW-DF2": 0.48, "r²SCAN+rVV10": 0.53, "optB88-vdW": 0.52, "RPBE": 0.86, "range": "0.38 eV, 64% of their mean size (0.05 eV without RPBE)", "signs": "agree"}, "in_rev-vdW-DF2": {"bonded": "C to 2 Mo", "bonded_on_the_clean_face": "C to 2 Mo", "bonds_to_the_slab_Å": {"C1–Mo(s)": [2.32, 2.35]}, "own_bonds_Å": {"C1–H2": 1.11, "C1–H3": 1.11, "C1–H4": 1.1}, "bader_charge_e": -0.47, "bader_charges_e": {"C1": -0.47, "H2": 0.01, "H3": -0.01, "H4": -0.0}, "work_function_eV": {"the_layer_alone": 3.82, "with_it": 3.73}, "wavenumbers_cm-1": "184 244 347 371 457 614 1164 1338 1377 2858 2928 2983", "to_the_nearest_spectators_Å": ["H2–H(l) 2.10", "H3–H(l) 2.29", "C1–C(l) 3.02"], "structure_Å": "C1 0.00 0.00 1.66; H2 1.10 -0.02 1.72; H3 -0.22 1.09 1.62; H4 -0.40 -0.38 2.61; Mo(s) 0.38 -1.56 -0.02; Mo(s) -1.64 0.25 -0.01; H(l) 2.79 -0.77 0.71; H(l) -1.19 2.95 0.71; C(l) 1.08 -2.82 1.84"}, "run_times": ["a search for a fragment's layers with the learned potential PET-MAD (138 atoms): 4,027 s on 16 vCPUs (AMD EPYC).", "anneals by molecular dynamics, and relaxations with a learned potential, and not DFT (98 atoms): 57 s on one shared H100.", "relaxations with a learned potential, and not DFT, 2 runs (98 to 102 atoms): 2 to 3 s each on one shared H100.", "rev-vdW-DF2 relaxation of a slab in our DFT code, 9 runs (98 to 102 atoms): 84 to 150 s each on 16 vCPUs (AMD EPYC, Intel Xeon).", "rev-vdW-DF2 single point on a slab in our DFT code, with a search for lower electronic states, 4 runs (98 to 102 atoms): 35 to 866 s each on 16 vCPUs (AMD EPYC, Intel Xeon).", "a search for a fragment's poses with the learned potential PET-MAD (70 atoms): 120 s on 16 vCPUs (Intel Xeon).", "a search for a fragment's poses among spectators with the learned potential PET-MAD (102 atoms): 388 s on 16 vCPUs (AMD EPYC).", "a search for spectators' places around a held fragment with the learned potential PET-MAD (102 atoms): 180 s on 16 vCPUs (AMD EPYC).", "r²SCAN+rVV10 single point on a slab in our DFT code, with a search for lower electronic states, 2 runs (98 to 102 atoms): 221 to 316 s each on 16 vCPUs (AMD EPYC, Intel Xeon).", "optB88-vdW single point on a slab in our DFT code, with a search for lower electronic states, 2 runs (98 to 102 atoms): 98 to 103 s each on 16 vCPUs (AMD EPYC, Intel Xeon).", "RPBE single point on a slab in our DFT code, with a search for lower electronic states, 2 runs (98 to 102 atoms): 78 to 151 s each on 16 vCPUs (AMD EPYC, Intel Xeon).", "rev-vdW-DF2 force constants of an adsorbate by finite differences in our DFT code (102 atoms): 797 s on 16 vCPUs (Intel Xeon)."]}